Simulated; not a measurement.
{"formula": "K2ZrS3", "space_group": "Cmcm", "property": "orbital make-up of the electronic states", "method": {"name": "r²SCAN+rVV10, with Löwdin's projections of the states", "program": "our DFT code", "known_error": "In our tests on 61 crystals, our DFT code and VASP agreed within 0.05 eV on a centre and 1 point on a share nine times in ten, but another choice of orbitals often changes a share by 10 to 60% of itself, and typically moves a centre by 0.1 eV, or by 0.3 for an early metal's d and 0.7 for a metal's p."}, "notes": ["Our DFT code projects the states on free atoms' orbitals, made orthogonal by Löwdin's method, and our own script averages over energy, so counts and shares are approximate.", "A shell's centre is the mean energy of the middle 80% of its filled states, over all its element's atoms, and its marks are the means around their 10% and 90% points. Its count includes its share of the bonds, so a formally empty shell has one too.", "Energies are from the valence-band top, and states are counted down to −17 eV. A shell may have gaps between its marks, so its centre is a mean and needn't be a level. Weight in a distant band can pull a mark far out, and the centre too.", "The shares of the highest filled and the lowest empty state are means over any states that are degenerate with them. Those within 0.3 eV can differ, since a flatter band nearby can outweigh that state.", "The rest of the states lies in shells that aren't named, such as most elements' outer s, or in no orbital, as between the atoms. Most metals' empty p shells aren't projected on, so their neighbours' counts and shares take in part of that weight.", "The remaining notes are on the crystal's structure and ground state.", "The gap in r²SCAN+rVV10 is typically 20 to 30% too narrow, by our tests."], "structure": {"cell": {"a": 11.901, "b": 8.382, "c": 6.831}, "sites": [["K", "8g", 0.1623, 0.1657, 0.25], ["Zr", "4c", 0, 0.5896, 0.25], ["S", "4c", 0, 0.8681, 0.25], ["S", "8e", 0.3557, 0, 0]], "relaxed_in": "r²SCAN+rVV10", "starting_structure": "a calculated one from the Open Quantum Materials Database"}, "values": {"filled_shells": {"K 3p": {"electrons_per_atom": 6.0, "centre_eV": -13.23, "lower_mark_eV": -13.4, "upper_mark_eV": -13.1}, "Zr 4d": {"electrons_per_atom": 2.7, "centre_eV": null, "lower_mark_eV": null, "upper_mark_eV": -1.3}, "S 3p": {"electrons_per_atom": 4.9, "centre_eV": -1.73, "lower_mark_eV": -3.0, "upper_mark_eV": -0.6}}, "shares_within_0.3_eV_of_the_valence_band_top_percent": {"S 3p": 96, "Zr 4d": 2, "the rest": 2}, "shares_within_0.3_eV_of_the_conduction_band_bottom_percent": {"Zr 4d": 76, "S 3p": 12, "the rest": 12}, "shares_of_the_highest_filled_state_percent": {"S 3p": 98, "the rest": 2}, "shares_of_the_lowest_empty_state_percent": {"Zr 4d": 76, "S 3p": 10, "the rest": 14}}, "ground_state": {"method": "r²SCAN+rVV10", "program": "our DFT code", "energy_above_hull_meV_per_atom": 24, "magnetic_order": "none"}, "notes_on_the_results": {"notes": ["Part of Zr 4d lies far down, among the s bands, which pull its lower mark down to −8.9 eV, and can pull its centre too, which comes out at −2.69 eV, so neither is given as a value.", "The highest energy at which K 3p holds most of the states is −13.12 eV, and the next band begins 0.80 eV above that.", "The remaining notes are on the crystal's structure and ground state.", "The crystal lies 24 meV per atom above another structure of this formula, one built by analogy with a form of Na₂ZrS₃, in space group C2/m."]}, "run_times": {"this_property": ["Our DFT code, r²SCAN+rVV10 single point with density of states (12 atoms, 4×4×4 k-mesh, 8×8×8 k-mesh for the density of states): 38 s on 16 vCPUs (Intel Xeon)."]}}